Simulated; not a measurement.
{"formula": "Rh2B", "space_group": "Pnma", "property": "vacancy", "of": {"defect": "B vacancy", "charge": 0}, "method": {"name": "r²SCAN supercell, relaxed in a fixed cell", "program": "dft", "known_error": "In 25 pure metals the vacancy's energy was 0.3 eV from the measured one on average and up to 1.1 eV off; no alloy or metallic compound was checked, and of magnetic compounds only two oxides, whose O vacancies were 0.3 and 0.9 eV too high."}, "notes": ["It is in a supercell of 72 atoms that repeats every 9.4 Å.", "In the compound the chemical potential of B is at most its element's, and wherever it is lower, the vacancy costs less by as much."], "caution": "The crystal's structure or ground state is in some doubt; see the notes after the results.", "structure": {"cell": {"a": 5.284, "b": 3.812, "c": 6.836}, "sites": [["Rh", "4c", 0.0017, 0.25, 0.1476], ["Rh", "4c", 0.1204, 0.25, 0.5989], ["B", "4c", 0.227, 0.25, 0.8979]], "relaxed_in": "r²SCAN", "starting_structure": "a calculated one from the Materials Project"}, "values": {"formation_energy_with_its_atom_put_in_its_element_eV": 1.76, "the_same_with_no_atom_moved_eV": 1.92, "element_as": "α-rhombohedral B (space group R-3m)", "change_of_net_moment_muB": 0.0}, "ground_state": {"method": "r²SCAN", "program": "dft", "energy_above_hull_meV_per_atom": 83, "magnetic_order": "none"}, "notes_on_the_results": {"notes": ["Relaxing moves the nearest atoms: 7 Rh by between 0.17 Å inwards and 0.06 Å outwards.", "A learned potential (PET-OMat) gave DFT its first guess, and found no other low minimum by pushing the atoms around this vacancy.", "The remaining notes are on the crystal's structure and ground state.", "The crystal lies 83 meV per atom above another structure of this formula, one from our own calculations in space group P2_1/m."]}, "run_times": {"this_property": ["The learned potential PET-OMat, relaxations of a supercell with a vacancy (71 atoms, 1 defect position): 27 s on 16 vCPUs (Intel Xeon).", "r²SCAN relaxation in a fixed cell, 2 runs (24 k-points, 5 steps): 51 s (71 atoms) and 2.6 min (72 atoms) on 16 vCPUs.", "r²SCAN single point, 5 runs: from 34 s (71 atoms, 24 k-points) to 4.1 min (71 atoms, 24 k-points, spin-polarised) on 16 vCPUs, summing to 12 min.", "r²SCAN single point (12 atoms, 144 k-points): 10 s on 4 vCPUs (Intel Xeon).", "Together these used 4.3 vCPU-hours.", "Its runs, timed or not, include those on the perfect crystal, but not any shared ones behind its element's energy."]}}